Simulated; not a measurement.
{"formula": "Rb2PbThSe4", "space_group": "P2/m", "property": "spin–orbit splittings at the band edges", "method": {"name": "r²SCAN with spin–orbit coupling", "program": "dft", "known_error": "In our tests on 11 semiconductors with no atom heavier than tellurium, r²SCAN's split-off energies were typically 5% under the measured ones (in Carrier and Wei, arXiv:cond-mat/0403409), while its gaps are usually too narrow, and its spin splittings have had only one test against measurement (Sakano et al., arXiv:1205.3005)."}, "notes": ["The bands, and so the gap, were made self-consistent with spin–orbit coupling, with no atom moved.", "The crystal has an inversion, which with time reversal keeps every level twofold, so no band's spins are split.", "Coordinates of k are in the reciprocal axes of the conventional cell."], "caution": "The crystal's structure or ground state is in some doubt; see the notes after the results.", "structure": {"cell": {"a": 7.649, "b": 4.393, "c": 8.235, "beta": 107.54}, "sites": [["Rb", "1a", 0, 0, 0], ["Rb", "1e", 0.5, 0.5, 0], ["Pb", "1f", 0, 0.5, 0.5], ["Th", "1g", 0.5, 0, 0.5], ["Se", "2m", 0.2542, 0, 0.7057], ["Se", "2n", 0.2792, 0.5, 0.2973]], "relaxed_in": "r²SCAN+rVV10", "starting_structure": "a calculated one from the Alexandria database"}, "values": {"r²SCAN_gap_without_the_coupling_eV": 1.98, "r²SCAN_gap_with_the_coupling_eV": 1.93, "valence_top_at": "zone-boundary point k = (0.5, 0, 0)", "conduction_bottom_at": "Γ", "valence_spin_splitting_meV": 0, "valence_spin_splitting_coefficient_α_eV_Å": 0, "conduction_spin_splitting_meV": 0, "conduction_spin_splitting_coefficient_α_eV_Å": 0}, "ground_state": {"method": "r²SCAN+rVV10", "program": "dft", "energy_above_hull_meV_per_atom": 0, "magnetic_order": "none"}, "notes_on_the_results": {"notes": ["Without the coupling, neither edge is a threefold level that lies clear of the other bands, so no split-off energy is given.", "The remaining notes are on the crystal's structure and ground state.", "Spin–orbit coupling narrows the gap in r²SCAN+rVV10 little, if at all. In our tests on such compounds of Pb, Bi or Po, that gap was typically 20 to 30% narrower than HSE06's, which may itself be too wide."]}, "run_times": {"this_property": ["r²SCAN single point, 2 runs (8 atoms): 11 s (36 k-points) and 23 s (144 k-points) on 4 vCPUs (Intel Xeon).", "r²SCAN single point with band energies, 3 runs (8 atoms, 36 k-points): from 18 s (bands at 11 k-points) to 31 s (bands at 97 k-points) on 4 vCPUs (Intel Xeon), summing to 76 s.", "r²SCAN+SOC single point with band energies (8 atoms, 36 k-points, with a search for the band edges over many further k-points): 12 s on 16 vCPUs (Intel Xeon).", "Together these used 11 vCPU-minutes."]}}